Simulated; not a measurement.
{"series": "A free film of Hf0.5Zr0.5O2 with faces that come from the fluorite cube's {111}, 5 layers of cations thick, at its crystal's own lattice, with 2 × (O replaced by NH) on each face of the cell", "what_changes": "the phase and its face", "about": "These values are gathered from the members' own records, and the series may have further members that aren't given here. A pair of members is compared in the methods that have both. The methods disagree on it if two put it in opposite orders, each by more than any stated margin, and it's otherwise too close to tell if one is within that margin. Signs are counted likewise. A percentage is null where the mean size is within the margin. Agreement between methods doesn't show that they're right.", "quantities": [{"quantity": "the mean surface energy of its two faces, against free NH3 and H2O at 0 K, in J/m²", "methods_and_checks": ["Single points, in VASP unless another code is named, on r²SCAN+rVV10 structures that the learned potential PET-MAD searched, at 0 K with static nuclei. One-shot HSE06 is HSE06's energy and levels on r²SCAN+rVV10's orbitals, without self-consistency. It hasn't been checked against measurements. A search with twice the effort, from another seed, found a lower form, by over 0.02 J/m², in 3 of 34 films with an ending or moved ions that keep their phase. The largest gain was 0.09 J/m², or 8% of their mean surface energy. The records give the forms so found, but a film with no such start may have missed as much."], "members": [{"member": "monoclinic (P2₁/c), (-111)", "r²SCAN+rVV10": 2.145, "r²SCAN": 1.937, "PBEsol": 1.771, "LDA": 1.991, "one-shot HSE06": 1.76}, {"member": "monoclinic (P2₁/c), (111)", "r²SCAN+rVV10": 2.274, "r²SCAN": 2.063, "PBEsol": 1.905, "LDA": 2.144, "one-shot HSE06": 1.893}, {"member": "non-polar orthorhombic (Pbcn), (111)", "note": "A film that we count as having left this phase is 0.37 J/m² lower in r²SCAN+rVV10. Any faces with which it leaves its phase are passed over, so its faces needn't be those that it has at other thicknesses. The bare film that its change counts from is only metastable, 0.29 J/m² over one that has left the phase, in r²SCAN+rVV10.", "r²SCAN+rVV10": 2.356, "r²SCAN": 2.185, "PBEsol": 1.983, "LDA": 2.166, "one-shot HSE06": 2.059}, {"member": "polar orthorhombic (Pca2₁), (111)", "note": "Its faces have over 11 μC/cm² of uncancelled charge."}, {"member": "tetragonal (P4₂/nmc), (101)", "note": "A film that we count as having left this phase is 0.03 J/m² lower in r²SCAN+rVV10. The bare film that its change counts from is only metastable, 0.03 J/m² over one that has left the phase, in r²SCAN+rVV10.", "r²SCAN+rVV10": 2.212, "r²SCAN": 2.002, "PBEsol": 1.878, "LDA": 2.108, "one-shot HSE06": 1.846}], "agreement": {"margin": 0.02, "all methods": {"on_each_member's_sign": {"agree": 4, "disagree": 0}, "on_each_pair's_order": {"agree": 6, "disagree": 0}}, "r²SCAN against r²SCAN+rVV10": {"on_each_member's_sign": {"agree": 4, "disagree": 0}, "on_each_pair's_order": {"agree": 6, "disagree": 0}, "mean_difference": -0.2, "mean_absolute_difference_as_percent_of_the_mean_size": 8.9, "mean_absolute_difference_in_changes_between_members_as_percent_of_their_mean_size": 17.6}, "PBEsol against r²SCAN+rVV10": {"on_each_member's_sign": {"agree": 4, "disagree": 0}, "on_each_pair's_order": {"agree": 6, "disagree": 0}, "mean_difference": -0.363, "mean_absolute_difference_as_percent_of_the_mean_size": 16.1, "mean_absolute_difference_in_changes_between_members_as_percent_of_their_mean_size": 17.8}, "LDA against r²SCAN+rVV10": {"on_each_member's_sign": {"agree": 4, "disagree": 0}, "on_each_pair's_order": {"agree": 6, "disagree": 0}, "mean_difference": -0.144, "mean_absolute_difference_as_percent_of_the_mean_size": 6.4, "mean_absolute_difference_in_changes_between_members_as_percent_of_their_mean_size": 40.6}, "one-shot HSE06 against r²SCAN+rVV10": {"on_each_member's_sign": {"agree": 4, "disagree": 0}, "on_each_pair's_order": {"agree": 6, "disagree": 0}, "mean_difference": -0.357, "mean_absolute_difference_as_percent_of_the_mean_size": 15.9, "mean_absolute_difference_in_changes_between_members_as_percent_of_their_mean_size": 40.1}}}, {"quantity": "the film's energy over the compound's usual crystal, against free NH3 and H2O at 0 K, in meV per cation", "methods_and_checks": ["Single points, in VASP unless another code is named, on r²SCAN+rVV10 structures that the learned potential PET-MAD searched, at 0 K with static nuclei. One-shot HSE06 is HSE06's energy and levels on r²SCAN+rVV10's orbitals, without self-consistency. It hasn't been checked against measurements. A search with twice the effort, from another seed, found a lower form, by over 0.02 J/m², in 3 of 34 films with an ending or moved ions that keep their phase. The largest gain was 0.09 J/m², or 8% of their mean surface energy. The records give the forms so found, but a film with no such start may have missed as much."], "members": [{"member": "monoclinic (P2₁/c), (-111)", "r²SCAN+rVV10": 588.8, "r²SCAN": 531.5, "PBEsol": 486.0, "LDA": 546.4, "one-shot HSE06": 483.0}, {"member": "monoclinic (P2₁/c), (111)", "r²SCAN+rVV10": 695.2, "r²SCAN": 630.7, "PBEsol": 582.4, "LDA": 655.6, "one-shot HSE06": 578.7}, {"member": "non-polar orthorhombic (Pbcn), (111)", "note": "A film that we count as having left this phase is 0.37 J/m² lower in r²SCAN+rVV10. Any faces with which it leaves its phase are passed over, so its faces needn't be those that it has at other thicknesses. The bare film that its change counts from is only metastable, 0.29 J/m² over one that has left the phase, in r²SCAN+rVV10.", "r²SCAN+rVV10": 843.2, "r²SCAN": 766.9, "PBEsol": 744.7, "LDA": 848.3, "one-shot HSE06": 703.8}, {"member": "polar orthorhombic (Pca2₁), (111)", "note": "Its faces have over 11 μC/cm² of uncancelled charge.", "r²SCAN+rVV10": 702.5, "r²SCAN": 654.4, "PBEsol": 613.4, "LDA": 671.1, "one-shot HSE06": 615.3}, {"member": "tetragonal (P4₂/nmc), (101)", "note": "A film that we count as having left this phase is 0.03 J/m² lower in r²SCAN+rVV10. The bare film that its change counts from is only metastable, 0.03 J/m² over one that has left the phase, in r²SCAN+rVV10.", "r²SCAN+rVV10": 717.2, "r²SCAN": 677.5, "PBEsol": 635.2, "LDA": 677.8, "one-shot HSE06": 645.3}], "agreement": {"margin": 3.0, "all methods": {"on_each_member's_sign": {"agree": 5, "disagree": 0}, "on_each_pair's_order": {"agree": 10, "disagree": 0}}, "r²SCAN against r²SCAN+rVV10": {"on_each_member's_sign": {"agree": 5, "disagree": 0}, "on_each_pair's_order": {"agree": 10, "disagree": 0}, "mean_difference": -57.2, "mean_absolute_difference_as_percent_of_the_mean_size": 8.1, "mean_absolute_difference_in_changes_between_members_as_percent_of_their_mean_size": 16.9}, "PBEsol against r²SCAN+rVV10": {"on_each_member's_sign": {"agree": 5, "disagree": 0}, "on_each_pair's_order": {"agree": 10, "disagree": 0}, "mean_difference": -97.0, "mean_absolute_difference_as_percent_of_the_mean_size": 13.7, "mean_absolute_difference_in_changes_between_members_as_percent_of_their_mean_size": 14.2}, "LDA against r²SCAN+rVV10": {"on_each_member's_sign": {"agree": 5, "disagree": 0}, "on_each_pair's_order": {"agree": 10, "disagree": 0}, "mean_difference": -29.5, "mean_absolute_difference_as_percent_of_the_mean_size": 4.5, "mean_absolute_difference_in_changes_between_members_as_percent_of_their_mean_size": 19.4}, "one-shot HSE06 against r²SCAN+rVV10": {"on_each_member's_sign": {"agree": 5, "disagree": 0}, "on_each_pair's_order": {"agree": 10, "disagree": 0}, "mean_difference": -104.0, "mean_absolute_difference_as_percent_of_the_mean_size": 14.7, "mean_absolute_difference_in_changes_between_members_as_percent_of_their_mean_size": 31.0}}}, {"quantity": "the film's gap, in eV", "methods_and_checks": ["Single points, in VASP unless another code is named, on r²SCAN+rVV10 structures that the learned potential PET-MAD searched, at 0 K with static nuclei. One-shot HSE06 is HSE06's energy and levels on r²SCAN+rVV10's orbitals, without self-consistency. The crystals' ionisation energies in HSE06, one-shot or self-consistent, against 9 from photoemission on oxides and GaN: 7% off on average (our mark is 10%), and 3 are too large in size; the changes between them are 71% off (mark 50%), and 24 of 27 go the right way. This missed our marks. A search with twice the effort, from another seed, found a lower form, by over 0.02 J/m², in 3 of 34 films with an ending or moved ions that keep their phase. The largest gain was 0.09 J/m², or 8% of their mean surface energy. The records give the forms so found, but a film with no such start may have missed as much. With hydrogen on the faces, the levels depend on which of several nearly tied arrangements is lowest. In 33 of our first 94 watered films with several forms, those within 0.1 eV of each other differed by over 0.5 eV in the vacuum's step, and by up to 1.9 eV, or 30% of an ionisation energy. One-shot gaps are wider than self-consistent ones by 10% in TiO2, 32% in CeO2, and within 5% of them in our other compounds that had both."], "members": [{"member": "monoclinic (P2₁/c), (-111)", "r²SCAN+rVV10": 3.8, "one-shot HSE06": 4.87}, {"member": "monoclinic (P2₁/c), (111)", "r²SCAN+rVV10": 4.15, "one-shot HSE06": 5.24}, {"member": "non-polar orthorhombic (Pbcn), (111)", "note": "A film that we count as having left this phase is 0.37 J/m² lower in r²SCAN+rVV10. Any faces with which it leaves its phase are passed over, so its faces needn't be those that it has at other thicknesses. The bare film that its change counts from is only metastable, 0.29 J/m² over one that has left the phase, in r²SCAN+rVV10.", "r²SCAN+rVV10": 3.95, "one-shot HSE06": 4.99}, {"member": "polar orthorhombic (Pca2₁), (111)", "note": "Its faces have over 11 μC/cm² of uncancelled charge.", "r²SCAN+rVV10": 3.26, "one-shot HSE06": 4.41}, {"member": "tetragonal (P4₂/nmc), (101)", "note": "A film that we count as having left this phase is 0.03 J/m² lower in r²SCAN+rVV10. The bare film that its change counts from is only metastable, 0.03 J/m² over one that has left the phase, in r²SCAN+rVV10.", "r²SCAN+rVV10": 3.66, "one-shot HSE06": 4.75}], "agreement": {"margin": 0.05, "one-shot HSE06 against r²SCAN+rVV10": {"on_each_member's_sign": {"agree": 5, "disagree": 0}, "on_each_pair's_order": {"agree": 10, "disagree": 0}, "mean_difference": 1.09, "mean_absolute_difference_as_percent_of_the_mean_size": 28.9, "mean_absolute_difference_in_changes_between_members_as_percent_of_their_mean_size": 11.6}}}, {"quantity": "the crystal's ionisation energy through the film's faces, as their mean, in eV", "methods_and_checks": ["Single points, in VASP unless another code is named, on r²SCAN+rVV10 structures that the learned potential PET-MAD searched, at 0 K with static nuclei. One-shot HSE06 is HSE06's energy and levels on r²SCAN+rVV10's orbitals, without self-consistency. The crystals' ionisation energies in HSE06, one-shot or self-consistent, against 9 from photoemission on oxides and GaN: 7% off on average (our mark is 10%), and 3 are too large in size; the changes between them are 71% off (mark 50%), and 24 of 27 go the right way. This missed our marks. A search with twice the effort, from another seed, found a lower form, by over 0.02 J/m², in 3 of 34 films with an ending or moved ions that keep their phase. The largest gain was 0.09 J/m², or 8% of their mean surface energy. The records give the forms so found, but a film with no such start may have missed as much. With hydrogen on the faces, the levels depend on which of several nearly tied arrangements is lowest. In 33 of our first 94 watered films with several forms, those within 0.1 eV of each other differed by over 0.5 eV in the vacuum's step, and by up to 1.9 eV, or 30% of an ionisation energy. One-shot gaps are wider than self-consistent ones by 10% in TiO2, 32% in CeO2, and within 5% of them in our other compounds that had both."], "members": [{"member": "monoclinic (P2₁/c), (-111)", "r²SCAN+rVV10": 6.09, "one-shot HSE06": 6.82}, {"member": "monoclinic (P2₁/c), (111)", "r²SCAN+rVV10": 6.31, "one-shot HSE06": 7.04}, {"member": "non-polar orthorhombic (Pbcn), (111)", "note": "A film that we count as having left this phase is 0.37 J/m² lower in r²SCAN+rVV10. Any faces with which it leaves its phase are passed over, so its faces needn't be those that it has at other thicknesses. The bare film that its change counts from is only metastable, 0.29 J/m² over one that has left the phase, in r²SCAN+rVV10.", "r²SCAN+rVV10": 6.83, "one-shot HSE06": 7.58}, {"member": "polar orthorhombic (Pca2₁), (111)", "note": "Its faces have over 11 μC/cm² of uncancelled charge."}, {"member": "tetragonal (P4₂/nmc), (101)", "note": "A film that we count as having left this phase is 0.03 J/m² lower in r²SCAN+rVV10. The bare film that its change counts from is only metastable, 0.03 J/m² over one that has left the phase, in r²SCAN+rVV10.", "r²SCAN+rVV10": 6.69, "one-shot HSE06": 7.39}], "agreement": {"margin": 0.05, "one-shot HSE06 against r²SCAN+rVV10": {"on_each_member's_sign": {"agree": 4, "disagree": 0}, "on_each_pair's_order": {"agree": 6, "disagree": 0}, "mean_difference": 0.728, "mean_absolute_difference_as_percent_of_the_mean_size": 11.2, "mean_absolute_difference_in_changes_between_members_as_percent_of_their_mean_size": 5.8}}}, {"quantity": "the energy of the change from the bare film, against free NH3 and H2O at 0 K, in eV for each (O replaced by NH)", "methods_and_checks": ["Single points, in VASP unless another code is named, on r²SCAN+rVV10 structures that the learned potential PET-MAD searched, at 0 K with static nuclei. One-shot HSE06 is HSE06's energy and levels on r²SCAN+rVV10's orbitals, without self-consistency. It hasn't been checked against measurements. A search with twice the effort, from another seed, found a lower form, by over 0.02 J/m², in 3 of 34 films with an ending or moved ions that keep their phase. The largest gain was 0.09 J/m², or 8% of their mean surface energy. The records give the forms so found, but a film with no such start may have missed as much."], "members": [{"member": "monoclinic (P2₁/c), (-111)", "r²SCAN+rVV10": 0.983, "r²SCAN": 1.016, "PBEsol": 0.884, "LDA": 0.891, "one-shot HSE06": 0.93}, {"member": "monoclinic (P2₁/c), (111)", "r²SCAN+rVV10": 0.963, "r²SCAN": 0.997, "PBEsol": 0.864, "LDA": 0.865, "one-shot HSE06": 0.915}, {"member": "non-polar orthorhombic (Pbcn), (111)", "note": "A film that we count as having left this phase is 0.37 J/m² lower in r²SCAN+rVV10. Any faces with which it leaves its phase are passed over, so its faces needn't be those that it has at other thicknesses. The bare film that its change counts from is only metastable, 0.29 J/m² over one that has left the phase, in r²SCAN+rVV10.", "r²SCAN+rVV10": 1.122, "r²SCAN": 1.182, "PBEsol": 1.03, "LDA": 1.001, "one-shot HSE06": 1.164}, {"member": "polar orthorhombic (Pca2₁), (111)", "note": "Its faces have over 11 μC/cm² of uncancelled charge.", "r²SCAN+rVV10": 0.964, "r²SCAN": 0.997, "PBEsol": 0.878, "LDA": 0.887, "one-shot HSE06": 0.911}, {"member": "tetragonal (P4₂/nmc), (101)", "note": "A film that we count as having left this phase is 0.03 J/m² lower in r²SCAN+rVV10. The bare film that its change counts from is only metastable, 0.03 J/m² over one that has left the phase, in r²SCAN+rVV10.", "r²SCAN+rVV10": 0.991, "r²SCAN": 1.022, "PBEsol": 0.931, "LDA": 0.934, "one-shot HSE06": 0.937}], "agreement": {"margin": 0.03, "all methods": {"on_each_member's_sign": {"agree": 5, "disagree": 0}, "on_each_pair's_order": {"agree": 4, "disagree": 0, "too_close_to_tell": 6}}, "r²SCAN against r²SCAN+rVV10": {"on_each_member's_sign": {"agree": 5, "disagree": 0}, "on_each_pair's_order": {"agree": 4, "disagree": 0, "too_close_to_tell": 6}, "mean_difference": 0.0382, "mean_absolute_difference_as_percent_of_the_mean_size": 3.8, "mean_absolute_difference_in_changes_between_members_as_percent_of_their_mean_size": 17.1}, "PBEsol against r²SCAN+rVV10": {"on_each_member's_sign": {"agree": 5, "disagree": 0}, "on_each_pair's_order": {"agree": 4, "disagree": 0, "too_close_to_tell": 6}, "mean_difference": -0.0872, "mean_absolute_difference_as_percent_of_the_mean_size": 8.7, "mean_absolute_difference_in_changes_between_members_as_percent_of_their_mean_size": 26.4}, "LDA against r²SCAN+rVV10": {"on_each_member's_sign": {"agree": 5, "disagree": 0}, "on_each_pair's_order": {"agree": 4, "disagree": 0, "too_close_to_tell": 6}, "mean_difference": -0.089, "mean_absolute_difference_as_percent_of_the_mean_size": 8.9, "mean_absolute_difference_in_changes_between_members_as_percent_of_their_mean_size": 43.2}, "one-shot HSE06 against r²SCAN+rVV10": {"on_each_member's_sign": {"agree": 5, "disagree": 0}, "on_each_pair's_order": {"agree": 4, "disagree": 0, "too_close_to_tell": 6}, "mean_difference": -0.0332, "mean_absolute_difference_as_percent_of_the_mean_size": 5.0, "mean_absolute_difference_in_changes_between_members_as_percent_of_their_mean_size": 57.1}}}, {"quantity": "the mean surface stress, in N/m", "methods_and_checks": ["Single points, in VASP unless another code is named, on r²SCAN+rVV10 structures that the learned potential PET-MAD searched, at 0 K with static nuclei. One-shot HSE06 is HSE06's energy and levels on r²SCAN+rVV10's orbitals, without self-consistency. It hasn't been checked against measurements. A search with twice the effort, from another seed, found a lower form, by over 0.02 J/m², in 3 of 34 films with an ending or moved ions that keep their phase. The largest gain was 0.09 J/m², or 8% of their mean surface energy. The records give the forms so found, but a film with no such start may have missed as much."], "members": [{"member": "monoclinic (P2₁/c), (-111)", "r²SCAN+rVV10": 2.82}, {"member": "monoclinic (P2₁/c), (111)", "r²SCAN+rVV10": 2.85}, {"member": "non-polar orthorhombic (Pbcn), (111)", "note": "A film that we count as having left this phase is 0.37 J/m² lower in r²SCAN+rVV10. Any faces with which it leaves its phase are passed over, so its faces needn't be those that it has at other thicknesses. The bare film that its change counts from is only metastable, 0.29 J/m² over one that has left the phase, in r²SCAN+rVV10.", "r²SCAN+rVV10": 2.95}, {"member": "polar orthorhombic (Pca2₁), (111)", "note": "Its faces have over 11 μC/cm² of uncancelled charge."}, {"member": "tetragonal (P4₂/nmc), (101)", "note": "A film that we count as having left this phase is 0.03 J/m² lower in r²SCAN+rVV10. The bare film that its change counts from is only metastable, 0.03 J/m² over one that has left the phase, in r²SCAN+rVV10.", "r²SCAN+rVV10": 5.2}]}]}